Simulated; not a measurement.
{"formula": "Ca4C3S", "space_group": "R3m", "property": "relaxed structure and formation energy", "method": {"name": "r²SCAN+rVV10", "program": "dft", "known_error": "On layered crystals in our tests, it missed measured formation enthalpies by 0.08 eV per atom and volumes by 1.9% on average. Its competing phases and elements may have used any of our builds. Put on one zero, their energies agreed within 0.13 meV per atom in nine of ten, but about one magnetic run in fifty ended in another state."}, "notes": ["A learned potential took the relaxation's first steps, and DFT finished it. No distortion of lower symmetry was looked for, except any that an order of spins or orbitals brings, so the crystal may be unstable against one.", "A label such as Ca1 counts that element's sites, in the structure's order."], "caution": "Some of these results are doubtful; see the notes after them.", "structure": {"cell": {"a": 4.017, "c": 36.517}, "sites": [["Ca", "3a", 0, 0, 0], ["Ca", "3a", 0, 0, 0.1518], ["Ca", "3a", 0, 0, 0.4105], ["Ca", "3a", 0, 0, 0.5767], ["C", "3a", 0, 0, 0.7055], ["C", "3a", 0, 0, 0.7419], ["C", "3a", 0, 0, 0.7785], ["S", "3a", 0, 0, 0.2864]], "relaxed_in": "r²SCAN+rVV10", "before_relaxation": {"source": "a calculated one from the Open Quantum Materials Database", "space_group": "R3m", "cell": {"a": 4.032, "c": 36.739}, "sites": [["Ca", "3a", 0, 0, 0], ["Ca", "3a", 0, 0, 0.1507], ["Ca", "3a", 0, 0, 0.4091], ["Ca", "3a", 0, 0, 0.5768], ["C", "3a", 0, 0, 0.7061], ["C", "3a", 0, 0, 0.7425], ["C", "3a", 0, 0, 0.7791], ["S", "3a", 0, 0, 0.2861]]}}, "values": {"formation_energy_eV_per_atom": -0.712, "cohesive_energy_eV_per_atom": 5.09, "band_gap_eV": 0.0, "states_at_fermi_level_per_eV_per_atom": 0.05, "unenhanced_sommerfeld_coefficient_mJ_per_K2_per_mol_of_atoms": 0.13, "density_g_per_cm3": 2.23, "volume_Å3_per_atom": 21.26, "magnetic_order": "ferrimagnetic", "kind_of_order_is_decided_in_this_method": false, "net_moment_μB_per_formula_unit": 0.0, "dimensions_of_bonding": 2, "is_polar": true, "nearest_neighbours_Å": {"C–C": 1.33, "Ca–C": 2.32, "Ca–S": 2.8}, "neighbours": {"Ca1": "3 C at 2.72 Å and 3 S at 2.88 Å [CaC₃S₃ octahedron, angles 88 to 95°]", "Ca2": "3 C at 2.74 Å [CaC₃, with angles of 94°]", "Ca3": "9 C (3 at 2.32, 3 at 2.64 and 3 at 2.71 Å)", "Ca4": "3 S at 2.80 Å [CaS₃, with angles of 92°]", "C1 and C3": "1 C at 1.33 Å and 6 Ca at 2.64 to 2.74 Å", "C2": "2 C at 1.33 Å (180° apart) and 3 Ca at 2.32 Å", "S": "6 Ca (3 at 2.80 and 3 at 2.88 Å)"}, "shortest_distances_of_other_pairs_Å": {"Ca–Ca": 3.58}, "energy_above_hull_meV_per_atom": null}, "notes_on_the_results": {"notes": ["The energy above the hull has no value, since the competing phases weren't searched for spins that no one atom holds, which could lower them too. Nor were the elements, so the formation energy may be too low. The crystal's state without spin lies at least 101 meV per atom above the hull, by our list of measured and predicted phases in the same method, and perhaps much more.", "The states at the Fermi level are averaged over about 0.1 eV. Its bands overlap so little that this average may be what gives it most of them, so they and the Sommerfeld coefficient are only rough.", "Through its 0 to 9 C and 0 to 3 S, each Ca shares faces with 0 to 6 Ca, edges with 3 to 12 Ca, and corners with 6 to 9 Ca.", "The strongest bonds, judged by their lengths, form layers, and the shortest contact between those is Ca–Ca at 4.07 Å.", "The formation energy is relative to fcc Ca, graphite and orthorhombic S₈.", "The magnetic order is undecided, since the lowest states are too close to rank with confidence. The spin density's absolute value adds up to 0.89 μB per formula unit, and the moments within atomic spheres, without their signs, to 0.13. Before it's relaxed, this state lies 5.8 meV per atom below the one without spin, and 5.8 on a finer k-mesh. DFT often gives a metal weak moments that the real one lacks, so this one's may not be real.", "The lowest antiferromagnetic state lies 0.1 meV per atom above this one, with the full k-points and before either is relaxed.", "It has no gap, as the valence and conduction bands overlap, by at least 0.08 eV.", "The Ca–Ca contact of 4.07 Å isn't counted as a bond, but is at most 5% longer than the bonds in Ca metal, so the crystal's bonding may well be three-dimensional after all."]}, "run_times": {"relaxation_and_ground_state": ["The learned potential PET-MAD, first guess at the structure, which DFT may not use (8 atoms): 14 s on 4 vCPUs (AMD EPYC).", "r²SCAN+rVV10 single point, 3 runs (8 atoms): from 7 s (196 k-points, light settings) to 13 s (196 k-points, spin-polarised, light settings) on 4 vCPUs (AMD EPYC), summing to 33 s.", "r²SCAN+rVV10 relaxation (8 atoms, 98 k-points, 7 steps): 13 s on 4 vCPUs (AMD EPYC).", "r²SCAN+rVV10 relaxation, 2 runs (8 atoms): 11 s (256 k-points, 6 steps) and 15 s (675 k-points, 3 steps) on 16 vCPUs (AMD EPYC).", "r²SCAN+rVV10 single point, 23 runs: from 7 s (8 atoms, 128 k-points, light settings) to 94 s (8 atoms, 1,352 k-points, spin-polarised) on 4 vCPUs (Intel Xeon), summing to 14 min.", "r²SCAN+rVV10 relaxation, 2 runs (8 atoms, spin-polarised): 55 s (256 k-points, 7 steps) and 2.2 min (722 k-points, 2 steps) on 4 vCPUs (Intel Xeon).", "r²SCAN+rVV10 single point with band energies, 6 runs (8 atoms, 722 k-points, spin-polarised): from 73 s (bands at 50 k-points) to 3.2 min (bands at 496 k-points) on 4 vCPUs (Intel Xeon), summing to 11 min.", "Together these used 2.1 vCPU-hours."]}}